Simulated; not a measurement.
{"title": "The residual resistivity of NiAl (CsCl type) with Re on sites of Ni, 2.8 for each 100 of all its sites, which is 6% of its Ni sites", "composition, at.%": {"Ni": 47.2, "Al": 50.0, "Re": 2.8}, "the perfect crystal": "NiAl (CsCl type), Pm-3m (221)", "series": ["The residual resistivity of NiAl (CsCl type) with Re on sites of Ni", "The residual resistivity of NiAl (CsCl type) with defects, about 3 for each 100 of all the crystal's sites", "The residual resistivity of aluminides with Re on sites of the other element, about 3 for each 100 of all the crystal's sites"], "method": "The Kubo–Greenwood formula, summed by our own script on the levels and velocities of plane-wave PAW DFT in VASP 6.6.1, in r²SCAN, PBEsol and LDA, all on structures that PBEsol relaxed at 400 eV on 2×2×2 k-points. Each method has one self-consistent run on each cell, on 8 other inequivalent k-points, at 400 eV, with a Gaussian smearing of 0.1 eV and the PBE PAW datasets Al, Ni and Re. These cells have no spin, since PBEsol, begun with parallel moments, had kept none over 0.15 μB by the end of its relaxation, though its iterations can lose weak ones. A periodic cell conducts perfectly by itself, so each one's conductivity, as a mean over directions, was summed with an added scattering rate η of 0.1 to 0.5 eV (a Lorentzian's half width), and fitted to 1/(ρ + aη) + cη. The result is the cells' mean ρ, and the extrapolation is our own. The atoms are at rest, so it leaves out phonons, as well as grain boundaries, surfaces, spin–orbit coupling and localisation beyond the cell.", "structures found by": "Three supercells of different shapes each had 106 Ni and 106 Al sites. In each, 6 random Ni atoms were replaced by Re. Each cell was shaken and relaxed on the learned potential PET-MAD, and PBEsol then relaxed its atoms and its cell. The disorder is frozen in, and wasn't annealed. We didn't calculate whether the crystal would hold so much, or would hold it in this form, so a real film may instead have other defects, clusters or a second phase.", "our tests": "We compared about 680 of our results with about 3 defects for each 100 sites, in PBEsol, with the dilute limit by another method and program, which they needn't match exactly. In hosts with ample carriers, about 530 defects with no spin gave a median of 0.99 times that limit, with four fifths between 0.78 and 1.22 times, and all between 0.3 and 2.5. Another 70 weak scatterers, whose limit is under 5 µΩ·cm, gave 0.8 to 2.3 times, and 34 that were run with spin 0.2 to 1.9. In semimetals and other hosts with few carriers, 46 gave 0.1 to 3.3 times. That leaves out the cases that we call unresolved and ten whose guests lay in another place, and no larger amount was compared. The functionals share these errors, so their spread is no bound on them.", "lab check": "This method narrowly passed its lab check on crystals. r²SCAN (or PBEsol, for three with moments) was off by a factor of 1.32 on average, where our limit for passing is 1.35, against the measured residual resistivities of 21 crystals with 2 to 26% of vacancies or solutes. It gave 0.6 to 1.3 times the measured value, but 3.5 times for one nitride whose perfect crystal is unstable. It put in the right order all ten pairs that differ only in amount, and whose measured values differ by over 20%. None had interstitials or exchanged atoms, and none was of NiAl, TiN, Ru, Mo, Rh or Ir.", "results": {"r²SCAN": {"the residual resistivity, in µΩ·cm": 24.1, "the same from each cell alone, µΩ·cm": [24.9, 22.1, 25.4], "the same from η of 0.2 to 0.6 eV, µΩ·cm": 25.7, "the same for the perfect crystal, which should give zero, µΩ·cm": 0.3, "states at the Fermi level, per eV and atom": 0.4, "the perfect crystal's states there": 0.38}, "PBEsol": {"the residual resistivity, in µΩ·cm": 25.0, "the same from each cell alone, µΩ·cm": [25.8, 22.9, 26.4], "the same from η of 0.2 to 0.6 eV, µΩ·cm": 26.5, "the same for the perfect crystal, which should give zero, µΩ·cm": 0.3, "states at the Fermi level, per eV and atom": 0.42, "the perfect crystal's states there": 0.39}, "LDA": {"the residual resistivity, in µΩ·cm": 25.4, "the same from each cell alone, µΩ·cm": [26.3, 23.0, 26.9], "the same from η of 0.2 to 0.6 eV, µΩ·cm": 26.8, "the same for the perfect crystal, which should give zero, µΩ·cm": 0.3, "states at the Fermi level, per eV and atom": 0.41, "the perfect crystal's states there": 0.39}}, "the methods' range, as % of their mean": 5, "the resistivity over the number of defects for each 100 of all the sites, µΩ·cm": {"r²SCAN": 8.5, "PBEsol": 8.8, "LDA": 9.0}, "each element's rough share of the states at the Fermi level within the atoms' spheres, in r²SCAN, %": {"Ni": 85, "Al": 8, "Re": 7}, "the relaxed cells, in PBEsol": {"density, g/cm³": 6.49, "the perfect crystal's density, g/cm³": 6.1, "swelling over the perfect crystal with as many sites, % by volume (unsure by 0.5 points or more)": 1.8, "the largest principal strain of any cell against the perfect crystal, at equal volumes, % (unsure by up to 2 points)": 0.3, "rms move of the atoms from their sites, Å": 0.04, "shortest and typical distance from an atom of the first element to the nearest of the second, Å": {"Re–Re": [2.98, 4.51], "Re–Ni": [2.83, 2.87], "Re–Al": [2.49, 2.52], "Ni–Ni": [2.77, 2.83], "Ni–Al": [2.42, 2.46], "Al–Al": [2.77, 2.84]}}, "the first cell": {"vectors, Å": [[0.0, -11.531, 5.741], [2.879, -5.763, -11.476], [14.399, 2.882, 2.87]], "atoms, Å": [["Al", 4.3, -10.16, -7.2], ["Al", 4.3, -15.83, -4.31], ["Al", 4.28, -13.02, -4.26], ["Al", 4.31, -12.99, -1.41], ["Al", 4.28, -10.11, -4.24], ["Al", 4.31, -10.09, -1.43], ["Al", 4.31, -10.07, 1.39], ["Al", 4.31, -10.06, 4.31], ["Al", 4.31, -7.12, -7.17], ["Al", 4.29, -7.17, -4.25], ["Al", 4.31, -7.2, -1.43], ["Al", 4.33, -7.22, 1.4], ["Al", 4.36, -7.24, 4.26], ["Al", 4.3, -4.31, -7.16], ["Al", 4.3, -4.3, -4.27], ["Al", 4.31, -4.32, -1.42], ["Al", 4.32, -4.34, 1.42], ["Al", 7.24, -10.1, -7.21], ["Al", 4.3, -13.0, 1.42], ["Al", 4.3, -1.45, -1.41], ["Al", 4.3, -1.45, 1.4], ["Al", 7.2, -15.81, -4.34], ["Al", 7.24, -13.01, -4.26], ["Al", 7.22, -12.99, -1.41], ["Al", 7.24, -10.1, -4.25], ["Al", 7.22, -10.1, -1.43], ["Al", 7.23, -10.06, 1.39], ["Al", 7.25, -10.06, 4.31], ["Al", 7.21, -7.19, -7.17], ["Al", 7.23, -7.17, -4.28], ["Al", 7.22, -7.19, -1.45], ["Al", 7.21, -7.21, 1.41], ["Al", 7.21, -7.2, 4.28], ["Al", 10.1, -12.96, -4.29], ["Al", 7.2, -4.31, -7.13], ["Al", 7.22, -4.32, -4.29], ["Al", 7.24, -4.32, -1.44], ["Al", 7.22, -4.34, 1.42], ["Al", 7.2, -4.34, 4.29], ["Al", 7.24, -13.01, 1.42], ["Al", 7.25, -1.47, -1.42], ["Al", 7.24, -1.48, 1.4], ["Al", 10.12, -7.23, -7.16], ["Al", 7.26, -10.06, 7.15], ["Al", 10.1, -12.97, -1.43], ["Al", 10.09, -10.1, -4.29], ["Al", 10.1, -10.09, -1.43], ["Al", 10.08, -10.07, 1.43], ["Al", 10.08, -10.06, 4.31], ["Al", 10.1, -7.22, -4.3], ["Al", 10.09, -7.21, -1.43], ["Al", 10.09, -7.21, 1.42], ["Al", 10.08, -7.2, 4.31], ["Al", 12.96, -12.95, -4.31], ["Al", 10.13, -4.3, -7.15], ["Al", 10.11, -4.33, -4.3], ["Al", 10.09, -4.34, -1.43], ["Al", 10.08, -4.35, 1.43], ["Al", 10.07, -4.34, 4.3], ["Al", 10.09, -1.43, -4.3], ["Al", 10.09, -1.44, -1.43], ["Al", 10.08, -1.45, 1.43], ["Al", 12.95, -7.23, -7.18], ["Al", 10.08, 1.47, 1.43], ["Al", 12.96, -12.95, -1.43], ["Al", 12.95, -10.09, -4.3], ["Al", 12.96, -10.07, -1.44], ["Al", 12.94, -10.09, 1.45], ["Al", 12.95, -10.08, 4.33], ["Al", 12.97, -7.23, -4.3], ["Al", 12.96, -7.22, -1.43], ["Al", 12.95, -7.22, 1.45], ["Al", 12.95, -7.21, 4.31], ["Al", 12.94, -7.2, 7.16], ["Al", 12.96, -4.31, -7.17], ["Al", 12.95, -4.35, -4.31], ["Al", 12.93, -4.36, -1.39], ["Al", 12.94, -4.34, 1.43], ["Al", 12.94, -4.34, 4.28], ["Al", 15.82, -10.09, -4.31], ["Al", 12.92, -1.4, -4.31], ["Al", 12.92, -1.4, -1.39], ["Al", 12.93, -1.43, 1.44], ["Al", 12.91, -1.47, 4.25], ["Al", 12.93, 1.47, 1.44], ["Al", 15.8, -4.29, -7.2], ["Al", 15.82, -12.96, -1.43], ["Al", 15.82, -10.1, -1.42], ["Al", 15.82, -10.1, 1.45], ["Al", 1.42, -12.97, 1.46], ["Al", 15.81, -7.24, -4.28], ["Al", 15.83, -7.22, -1.41], ["Al", 1.42, -10.1, -1.42], ["Al", 1.42, -10.09, 1.42], ["Al", 1.42, -10.07, 4.28], ["Al", 15.83, -4.31, -4.31], ["Al", 15.85, -4.34, -1.38], ["Al", 1.43, -7.22, -1.43], ["Al", 1.42, -7.22, 1.41], ["Al", 4.28, -13.01, -7.2], ["Al", 15.84, -1.41, -4.32], ["Al", 1.43, -4.28, -4.24], ["Al", 1.43, -4.32, -1.41], ["Al", 1.45, -4.36, 1.39], ["Al", 1.43, -1.42, -1.43], ["Al", 4.33, -7.16, -10.09], ["Ni", 14.36, -2.9, 5.69], ["Ni", 14.38, -8.61, 8.58], ["Ni", 2.83, -14.43, -5.74], ["Ni", 2.86, -14.43, -2.85], ["Ni", 2.85, -11.59, -5.7], ["Ni", 2.84, -11.54, -2.83], ["Ni", 2.85, -11.53, -0.01], ["Ni", 2.87, -11.52, 2.86], ["Ni", 2.87, -8.65, -5.72], ["Ni", 2.85, -8.66, -2.86], ["Ni", 2.87, -8.66, -0.01], ["Ni", 2.86, -8.65, 2.83], ["Ni", 2.91, -5.74, -8.64], ["Ni", 2.85, -5.7, -5.69], ["Ni", 2.88, -5.76, -2.83], ["Ni", 2.88, -5.78, 0.02], ["Ni", 2.89, -5.82, 2.83], ["Ni", 2.88, -2.86, -5.72], ["Ni", 2.85, -2.89, -2.84], ["Ni", 2.9, -2.87, 0.0], ["Ni", 2.83, 0.06, -0.01], ["Ni", 5.76, -14.44, -5.74], ["Ni", 5.75, -14.42, -2.83], ["Ni", 5.76, -11.57, -2.81], ["Ni", 5.77, -11.55, -0.03], ["Ni", 5.74, -8.64, -8.64], ["Ni", 5.77, -8.63, -2.84], ["Ni", 5.77, -8.62, -0.07], ["Ni", 5.77, -8.64, 2.85], ["Ni", 5.81, -8.63, 5.73], ["Ni", 5.77, -5.7, -8.64], ["Ni", 5.71, -5.72, -5.7], ["Ni", 5.76, -5.7, -2.83], ["Ni", 5.77, -5.76, -0.02], ["Ni", 5.79, -5.78, 2.82], ["Ni", 5.76, -2.94, -5.74], ["Ni", 5.77, -2.89, -2.86], ["Ni", 5.77, -2.92, -0.02], ["Ni", 5.76, -2.9, 2.84], ["Ni", 5.79, 0.01, -0.01], ["Ni", 8.66, -14.4, -2.86], ["Ni", 8.67, -11.56, -5.73], ["Ni", 8.68, -11.56, -2.84], ["Ni", 8.68, -11.53, -0.02], ["Ni", 8.67, -11.51, 2.86], ["Ni", 8.66, -8.66, -5.71], ["Ni", 8.66, -8.65, -2.85], ["Ni", 8.65, -8.65, -0.01], ["Ni", 8.67, -8.62, 2.86], ["Ni", 8.65, -8.63, 5.73], ["Ni", 8.69, -5.74, -5.72], ["Ni", 8.66, -5.77, -2.91], ["Ni", 8.65, -5.77, -0.01], ["Ni", 8.65, -5.78, 2.86], ["Ni", 8.67, -2.87, -5.72], ["Ni", 8.72, -2.91, -2.87], ["Ni", 8.65, -2.89, 0.0], ["Ni", 8.66, -2.92, 2.86], ["Ni", 8.69, 0.01, 0.0], ["Ni", 11.55, -14.38, -2.87], ["Ni", 11.49, -11.53, -5.74], ["Ni", 11.53, -11.52, -2.86], ["Ni", 11.53, -11.52, 0.01], ["Ni", 11.47, -11.49, 2.88], ["Ni", 11.49, -8.66, -5.74], ["Ni", 11.52, -8.65, -2.87], ["Ni", 11.52, -8.65, 0.0], ["Ni", 11.51, -8.64, 2.87], ["Ni", 11.5, -8.63, 5.74], ["Ni", 11.54, -5.76, -8.62], ["Ni", 11.59, -5.77, -5.72], ["Ni", 11.52, -5.8, -2.86], ["Ni", 11.52, -5.78, 0.0], ["Ni", 11.51, -5.78, 2.86], ["Ni", 11.51, -5.76, 5.73], ["Ni", 11.51, -2.87, -5.75], ["Ni", 11.52, -2.89, -2.86], ["Ni", 11.5, -2.89, 0.03], ["Ni", 11.51, -2.91, 2.86], ["Ni", 11.5, 0.02, 0.01], ["Ni", 11.45, 0.0, 2.84], ["Ni", 14.39, -14.39, -2.84], ["Ni", 14.39, -11.53, -2.87], ["Ni", 14.38, -11.5, -0.01], ["Ni", 14.38, -11.51, 2.89], ["Ni", 14.37, -8.68, -5.76], ["Ni", 14.43, -8.63, -2.86], ["Ni", 14.39, -8.66, 0.02], ["Ni", 14.38, -8.69, 2.88], ["Ni", 14.41, -8.63, 5.75], ["Ni", 14.38, -5.79, -5.76], ["Ni", 14.4, -5.77, -2.84], ["Ni", 14.39, -5.8, 0.04], ["Ni", 14.38, -5.78, 2.87], ["Ni", 14.39, -5.73, 5.72], ["Ni", 14.36, -2.85, -5.74], ["Ni", 14.38, -2.88, 0.03], ["Ni", 14.37, -2.9, 2.81], ["Ni", 14.38, 0.03, 0.08], ["Ni", 14.38, 0.02, 2.85], ["Re", 2.87, -8.65, -8.62], ["Re", 5.76, -11.6, -5.72], ["Re", 5.78, -11.53, 2.86], ["Re", 5.76, -8.61, -5.72], ["Re", 8.66, -5.76, -8.62], ["Re", 14.38, -2.87, -2.85]]}, "run_times": ["relaxations with the learned potential PET-MAD, and not DFT, 4 runs (212 atoms): 26 to 32 s each on 4 vCPUs (AMD EPYC).", "PBEsol test for moments, in VASP, 4 runs (212 atoms): 1,815 to 2,868 s each on 32 vCPUs (AMD EPYC, Intel Xeon).", "PBEsol relaxation, in VASP, 4 runs (212 atoms): 535 to 3,637 s each on 32 vCPUs (AMD EPYC, Intel Xeon).", "r²SCAN single point with optical matrix elements, in VASP, 6 runs (212 atoms): 2,941 to 5,006 s each on 32 vCPUs (AMD EPYC, Intel Xeon).", "PBEsol single point with optical matrix elements, in VASP, 6 runs (212 atoms): 1,692 to 4,090 s each on 32 vCPUs (AMD EPYC).", "LDA single point with optical matrix elements, in VASP, 6 runs (212 atoms): 1,559 to 3,146 s each on 32 vCPUs (AMD EPYC, Intel Xeon)."]}